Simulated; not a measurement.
{"formula": "Nb3NiC", "space_group": "Cmcm", "property": "optical response and colour of a metal", "method": {"name": "r²SCAN", "program": "dft", "known_error": "In our tests on 21 metals, its reflectance near 633 nm missed the measured one by 4 percentage points in the median, but by 19 to 28 in copper, TiN and AuAl₂, and in an earlier test by 38 in VN."}, "notes": ["The spectrum is that of independent particles, without local fields or spin–orbit coupling. The free electrons' damping isn't calculated, but taken as 0.1 eV. The transitions between bands are smeared by 0.1 eV, and their lifetimes, which would smooth peaks and dips, are left out.", "A reflectance is a flat surface's at normal incidence, and the colour is that of its mirror reflection in daylight. They and ε are means over polarisations. The film is free-standing and has that mean ε, and the sunlight is AM1.5G. The sphere is far smaller than the wavelength, and a value for a range is a mean over photon energy.", "The lowest plasmon is taken as the first energy at which ε₁ rises through zero with an ε₂ under 2, or under 5 if that zero is sharp. The strongest peak of energy loss can lie far higher. Over 8 eV ε₁ often grazes zero, so the plasmon can be many eV wide, and another zero could have counted. Its energy hasn't been tested against measurement."], "values": {"unscreened_plasma_energy_of_free_electrons_eV": 3.28, "least_unscreened_plasma_energy_over_polarisations_eV": 2.55, "polarisation_of_plasmon_and_onset": "along a", "lowest_plasmon_eV": 19.9, "interband_onset_eV": null, "reflectance_percent": {"450 nm": 48, "550 nm": 52, "633 nm": 59, "650 nm": 60}, "permittivity_at_633_nm": {"ε1": -3.0, "ε2": 24}, "interband_ε2": {"0.5 eV": 79, "0.75 eV": 61, "1 eV": 37, "1.25 eV": 34, "1.5 eV": 32, "2 eV": 23, "3 eV": 18, "5 eV": 12}, "plasmonic_quality_−ε1/ε2_at_633_nm": 0.12, "colour_CIELAB": {"L*": 78, "a*": 4, "b*": 5, "C*": 6}, "sunlight_absorbed_by_an_opaque_piece_percent": 41, "daylight_through_a_10_nm_film_percent": 23, "width_of_hyperbolic_range_eV": 0.0, "absorption_of_a_small_sphere_in_water_um2_per_um3": {"400 to 700 nm": 13, "700 to 1350 nm": 4.1}, "mean_interband_ε2_from_800_to_2500_nm": 46}, "structure": {"cell": {"a": 3.216, "b": 10.44, "c": 8.436}, "sites": [["Nb", "4c", 0, 0.0593, 0.25], ["Nb", "8f", 0, 0.3665, 0.057], ["Ni", "4c", 0, 0.7471, 0.25], ["C", "4a", 0, 0, 0]], "relaxed_in": "r²SCAN", "starting_structure": "a calculated one from the Alexandria database"}, "ground_state": {"method": "r²SCAN", "program": "dft", "energy_above_hull_meV_per_atom": 56, "magnetic_order": "none"}, "notes_on_the_results": {"notes": ["The free electrons' plasma energy is 3.28 eV (4.1 along a, 3.0 along b and 2.5 along c). The plasmon is given for light polarised along a, where the crystal conducts best. That polarisation's ε₁ first rises through zero at 1.26 eV, but with an ε₂ of 33 that is too damped to count as a plasmon. The lowest zero that is sharp, or has little loss, is the plasmon at 19.90 eV.", "For light polarised along a, the ε₂ of the transitions between bands is already over 1 at 0.3 eV, the lowest energy that is looked at, so no onset is given. A clear window, in which it stays under 1 just above the plasmon, is looked for only where the plasmon lies under 5 eV.", "At 633 nm, depending on the polarisation, it reflects 60% along a, 61% along b and 58% along c, a contrast of 3 points.", "The absorption of a small sphere of it in water has no strong, clear peak between 0.5 and 5 eV, but rises to 42 μm² per μm³ by 5 eV. The sphere's plasmon needs ε₁ near −3.5 and a small ε₂.", "From 0.55 eV to 1.26 eV, ε₁ is negative for one polarisation and positive for another, and that is the widest of several such stretches. But to count as hyperbolic it has to be larger in size than ε₂ in both, and no such range is 0.05 eV wide. Within that stretch it comes nearest at 0.96 eV, where ε is −18 + 39i along a, −14 + 52i along b and 14 + 31i along c."]}, "run_times": {"this_property": ["r²SCAN single point with independent-particle optics (10 atoms, 432 k-points, 216-point k-mesh for the optics, 148 bands, k·p interpolation between the k-points): 2.6 min on 4 vCPUs (AMD EPYC)."]}}